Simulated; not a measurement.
{"formula": "RbCo2Se3", "space_group": "Cmcm", "property": "relaxed structure and formation energy", "method": {"name": "r²SCAN", "program": "dft", "known_error": "On magnetic metals in our tests, it missed measured formation enthalpies by 0.08 eV per atom and volumes by 2% on average. Its competing phases and elements may have used any of our builds. Put on one zero, their energies agreed within 0.13 meV per atom in nine of ten, but about one magnetic run in fifty ended in another state."}, "notes": ["A learned potential took the relaxation's first steps, and DFT finished it. No distortion of lower symmetry was looked for, except any that an order of spins or orbitals brings, so the crystal may be unstable against one.", "The hull is built from a list of measured and predicted phases of these elements, in the same method. Most of those were relaxed by a learned potential and then loosely by DFT, which in a few left the potential's cell as it was.", "In our tests the cohesive energies of 22 transition metals missed by 0.4 eV per atom on average, and a compound carries its elements' errors in proportion.", "A label such as Se1 counts that element's sites, in the structure's order.", "Our list of phases has no other structure of this formula, so none was compared.", "r²SCAN can give a metal moments that are too large, or that the real one lacks, and can choose the wrong order."], "caution": "Some of these results are doubtful; see the notes after them.", "values": {"formation_energy_eV_per_atom": -0.6, "energy_above_hull_meV_per_atom": 32, "cohesive_energy_eV_per_atom": 3.56, "band_gap_eV": 0.0, "states_at_fermi_level_per_eV_per_atom": 0.18, "unenhanced_sommerfeld_coefficient_mJ_per_K2_per_mol_of_atoms": 0.43, "density_g_per_cm3": 4.66, "volume_Å3_per_atom": 26.14, "magnetic_order": "antiferromagnetic", "kind_of_order_is_decided_in_this_method": true, "net_moment_μB_per_formula_unit": 0.0, "dimensions_of_bonding": 3, "is_polar": false, "nearest_neighbours_Å": {"Co–Se": 2.31, "Rb–Se": 3.54}, "neighbours": {"Rb": "10 Se at 3.54 to 4.05 Å [2 more Se at 4.85 Å]", "Co": "4 Se (2 at 2.31 and 2 at 2.38 Å) and 3 Co (2 at 2.72 and 1 at 2.78 Å) [CoSe₄ tetrahedron, angles 108 to 115°]", "Se1": "4 Co at 2.38 Å and 2 Rb at 3.76 Å", "Se2": "2 Co at 2.31 Å (72° apart) and 4 Rb (2 at 3.54, 1 at 3.69 and 1 at 4.05 Å)"}, "lowest_mixture_of_other_formulas": [{"formula": "Rb2Co3Se4", "space_group": "Ibam", "share_of_atoms": 0.75, "formation_energy_eV_per_atom": -0.731, "structure_is_by_analogy": true}, {"formula": "CoSe2", "space_group": "Pnnm", "share_of_atoms": 0.25, "formation_energy_eV_per_atom": -0.335, "structure_is_from": "the Materials Project"}], "energy_above_that_mixture_meV_per_atom": 32}, "structure": {"cell": {"a": 9.618, "b": 11.988, "c": 5.44}, "sites": [["Rb", "4c", 0, 0.1687, 0.25], ["Co", "8e", 0.3555, 0, 0], ["Se", "4c", 0, 0.6147, 0.25], ["Se", "8g", 0.2258, 0.8835, 0.25]], "relaxed_in": "r²SCAN", "before_relaxation": {"source": "a calculated one from the Open Quantum Materials Database", "space_group": "Cmcm", "cell": {"a": 9.541, "b": 11.367, "c": 5.438}, "sites": [["Rb", "4c", 0, 0.1629, 0.25], ["Co", "8e", 0.3594, 0, 0], ["Se", "4c", 0, 0.6155, 0.25], ["Se", "8g", 0.2265, 0.8842, 0.25]]}}, "notes_on_the_results": {"notes": ["The states at the Fermi level are averaged over about 0.1 eV. Its bands overlap so little that this average may be what gives it most of them, so they and the Sommerfeld coefficient are only rough.", "Through its 4 Se, Co shares edges with 3 Co, and corners with 2 Co (Co–Se–Co 109°). That count leaves out Rb.", "The formation energy is relative to bcc Rb, ferromagnetic fcc Co (lower in r²SCAN than its usual form) and trigonal Se.", "It has no gap, as the valence and conduction bands overlap, by at least 0.10 eV.", "Its bands, in r²SCAN, touch or overlap only slightly, and that functional can close a real gap."]}, "run_times": {"relaxation_and_ground_state": ["The learned potential PET-OMat, first guess at the structure, which DFT may not use (12 atoms): 9 s on 4 vCPUs (AMD EPYC).", "r²SCAN single point, 7 runs (12 atoms): from 13 s (120 k-points, light settings) to 32 s (120 k-points, spin-polarised, light settings) on 4 vCPUs (AMD EPYC), summing to 2.9 min.", "r²SCAN single point, 19 runs (spin-polarised): from 12 s (24 atoms, 60 k-points, light settings) to 77 s (24 atoms, 180 k-points) on 16 vCPUs, summing to 8.2 min.", "r²SCAN relaxation, 3 runs (spin-polarised): from 30 s (12 atoms, 120 k-points, 6 steps) to 55 s (24 atoms, 72 k-points, 6 steps) on 16 vCPUs, summing to 2.0 min.", "r²SCAN single point with band energies, 2 runs (12 atoms, 360 k-points, spin-polarised): 50 s (bands at 33 k-points) and 77 s (bands at 150 k-points) on 16 vCPUs (AMD EPYC).", "Together these used 3.5 vCPU-hours."]}}